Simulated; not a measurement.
{"formula": "MoAs", "space_group": "Pnma", "property": "shifts of the vibrations at Γ with pressure", "method": {"name": "harmonic modes at Γ, from force constants by perturbation theory in r²SCAN, in cells with 2% less and more volume, with the shape and atoms relaxed", "program": "The DFT code, with our own scripts for the modes and their slopes", "known_error": "In our only test on a metal, Sb, the slope was nearly twice the measured one, while in 14 insulators without moments, half of 62 measured slopes, all under 10 cm⁻¹ per GPa, were met within 0.4."}, "notes": ["A Grüneisen parameter is −d ln ν/d ln V, and a slope is that times the frequency over the bulk modulus, both at zero pressure and 0 K.", "In our tests, two codes' Grüneisen parameters differed by up to 0.15 for lines above 170 cm⁻¹, and mostly by up to 0.4 for those from 90 to 150, and none under 90 was compared. For a line near 90 cm⁻¹ that pressure softens fast, they were −5.9 and −4.4.", "In our tests on 20 non-magnetic metals in r²SCAN, 1.5 times the k-points along each axis changed the highest line's Grüneisen parameter by 3% or less in 18, and by 10 and 14% in the other two.", "The k-points can move a metal's low modes far: in our tests a denser mesh raised one by half in one metal, and made a large imaginary one real in another.", "The remaining notes are on the crystal's structure and ground state.", "A real form can lie above another if it is made at high pressure or temperature. DFT can also misrank two forms, as r²SCAN puts rutile above anatase, and hcp Co above bcc."], "caution": "Some of these results are doubtful; see the notes after them.", "structure": {"cell": {"a": 6.038, "b": 3.382, "c": 6.373}, "sites": [["Mo", "4c", 0.0143, 0.25, 0.1823], ["As", "4c", 0.189, 0.25, 0.5698]], "relaxed_in": "r²SCAN", "starting_structure": "a calculated one from the Materials Project"}, "values": {"highest_mode_slope_cm-1_per_GPa": 2.4, "highest_mode_gruneisen_parameter": 1.46, "least_gruneisen_parameter_of_modes_from_50_cm-1": 0.95, "modes": [{"frequency_cm-1": 124, "symmetry": "B1u", "allowed_in": "infrared", "gruneisen_parameter": 2.6, "slope_cm-1_per_GPa": 1.9, "kinetic_energy_and_motion": "As 56%, Mo 44%"}, {"frequency_cm-1": 128, "symmetry": "B1g", "allowed_in": "Raman", "gruneisen_parameter": 1.4, "slope_cm-1_per_GPa": 1.0, "kinetic_energy_and_motion": "Mo 57%, As 43%"}, {"frequency_cm-1": 143, "symmetry": "B2g", "allowed_in": "Raman", "gruneisen_parameter": 1.4, "slope_cm-1_per_GPa": 1.2, "kinetic_energy_and_motion": "As 57%, Mo 43%"}, {"frequency_cm-1": 145, "symmetry": "Ag", "allowed_in": "Raman", "gruneisen_parameter": 2.8, "slope_cm-1_per_GPa": 2.3, "kinetic_energy_and_motion": "Mo 64%, As 36%"}, {"frequency_cm-1": 152, "symmetry": "B3u", "allowed_in": "infrared", "gruneisen_parameter": 1.7, "slope_cm-1_per_GPa": 1.5, "kinetic_energy_and_motion": "Mo 90%"}, {"frequency_cm-1": 176, "symmetry": "Au", "allowed_in": "neither Raman nor infrared", "gruneisen_parameter": 2.39, "slope_cm-1_per_GPa": 2.4, "kinetic_energy_and_motion": "Mo 72%, As 28%"}, {"frequency_cm-1": 181, "symmetry": "B3g", "allowed_in": "Raman", "gruneisen_parameter": 2.54, "slope_cm-1_per_GPa": 2.6, "kinetic_energy_and_motion": "As 62%, Mo 38%"}, {"frequency_cm-1": 185, "symmetry": "Ag", "allowed_in": "Raman", "gruneisen_parameter": 2.22, "slope_cm-1_per_GPa": 2.4, "kinetic_energy_and_motion": "As 68%, Mo 32%"}, {"frequency_cm-1": 200, "symmetry": "Au", "allowed_in": "neither Raman nor infrared", "gruneisen_parameter": 0.95, "slope_cm-1_per_GPa": 1.1, "kinetic_energy_and_motion": "As 72%, Mo 28%"}, {"frequency_cm-1": 209, "symmetry": "B2g", "allowed_in": "Raman", "gruneisen_parameter": 2.25, "slope_cm-1_per_GPa": 2.7, "kinetic_energy_and_motion": "Mo 67%, As 33%"}, {"frequency_cm-1": 211, "symmetry": "Ag", "allowed_in": "Raman", "gruneisen_parameter": 1.89, "slope_cm-1_per_GPa": 2.3, "kinetic_energy_and_motion": "As 52%, Mo 48%; stretches Mo–As"}, {"frequency_cm-1": 216, "symmetry": "B3g", "allowed_in": "Raman", "gruneisen_parameter": 1.12, "slope_cm-1_per_GPa": 1.4, "kinetic_energy_and_motion": "Mo 62%, As 38%"}, {"frequency_cm-1": 225, "symmetry": "B3u", "allowed_in": "infrared", "gruneisen_parameter": 2.01, "slope_cm-1_per_GPa": 2.6, "kinetic_energy_and_motion": "As 81%, Mo 19%; stretches Mo–As"}, {"frequency_cm-1": 239, "symmetry": "B1u", "allowed_in": "infrared", "gruneisen_parameter": 1.98, "slope_cm-1_per_GPa": 2.7, "kinetic_energy_and_motion": "Mo 67%, As 33%; stretches Mo–As"}, {"frequency_cm-1": 240, "symmetry": "B2u", "allowed_in": "infrared", "gruneisen_parameter": 1.27, "slope_cm-1_per_GPa": 1.7, "kinetic_energy_and_motion": "As 56%, Mo 44%; stretches Mo–As"}, {"frequency_cm-1": 248, "symmetry": "B1g", "allowed_in": "Raman", "gruneisen_parameter": 1.47, "slope_cm-1_per_GPa": 2.1, "kinetic_energy_and_motion": "As 57%, Mo 43%; stretches Mo–As"}, {"frequency_cm-1": 255, "symmetry": "Ag", "allowed_in": "Raman", "gruneisen_parameter": 1.64, "slope_cm-1_per_GPa": 2.4, "kinetic_energy_and_motion": "Mo 56%, As 44%; stretches Mo–As"}, {"frequency_cm-1": 266, "symmetry": "B2g", "allowed_in": "Raman", "gruneisen_parameter": 1.42, "slope_cm-1_per_GPa": 2.2, "kinetic_energy_and_motion": "As 56%, Mo 44%"}, {"frequency_cm-1": 272, "symmetry": "B2g", "allowed_in": "Raman", "gruneisen_parameter": 1.74, "slope_cm-1_per_GPa": 2.7, "kinetic_energy_and_motion": "As 54%, Mo 46%; stretches Mo–As"}, {"frequency_cm-1": 279, "symmetry": "B1u", "allowed_in": "infrared", "gruneisen_parameter": 1.33, "slope_cm-1_per_GPa": 2.1, "kinetic_energy_and_motion": "As 67%, Mo 33%; stretches Mo–As"}, {"frequency_cm-1": 281, "symmetry": "B3u", "allowed_in": "infrared", "gruneisen_parameter": 1.46, "slope_cm-1_per_GPa": 2.4, "kinetic_energy_and_motion": "As 65%, Mo 35%; stretches Mo–As"}], "bulk_modulus_GPa": 175, "percent_change_of_axes_for_1_percent_of_volume": {"a": 0.38, "b": 0.44, "c": 0.18}}, "ground_state": {"method": "r²SCAN", "program": "dft", "energy_above_hull_meV_per_atom": 44, "magnetic_order": "none"}, "notes_on_the_results": {"notes": ["If it's really a metal, free electrons largely hide the infrared lines.", "A separate calculation of its harmonic spectrum, by frozen waves, found no imaginary mode at its own wavevectors.", "The remaining notes are on the crystal's structure and ground state.", "Another structure of this formula, one built by analogy with a form of MoP, in space group P-6m2, lies 6 meV per atom below the crystal."]}, "run_times": {"this_property": ["r²SCAN relaxation in a fixed cell, 6 runs (8 atoms, 660 k-points): from 6 s (2 steps) to 26 s (5 steps) on 16 vCPUs, summing to 84 s.", "r²SCAN DFPT Γ-point phonons with their ground state, 3 runs (8 atoms, 660 k-points): 6.2 to 14 min each on 16 vCPUs, summing to 28 min.", "Together these used 7.9 vCPU-hours."]}}